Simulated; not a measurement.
{"formula": "LaGd3O4Br4", "space_group": "Amm2", "property": "Mössbauer parameters", "of": {"nucleus": "155Gd"}, "method": {"name": "r²SCAN+rVV10", "program": "dft", "known_error": "In our tests its isomer shifts missed 17 measured ones by 0.02 mm/s on average, of a range of 0.7."}, "notes": ["The parameters are for atoms at rest. Velocities are for the γ ray of 86.5 keV. The coupling is eQVzz, for the ground level's tabulated quadrupole moment Q of +1270 mb (Stone, IAEA, INDC(NDS)-0833, 2021). A site's number counts its element's sites in the structure's order.", "The isomer shift is against a source in SmPd₃, from the density at the nucleus by a straight line that is fitted to the measured shifts of 17 sites. Thirteen of those sites are in closely related silicides, and none is in an oxide. In our tests on three metals, Vzz was 0.4 to 1.6 times the measured one.", "Spin–orbit coupling is left out, which can move the gradients at and beside Gd. In our tests it moved some heavy elements' by next to nothing, and Bi's in Bi₂Se₃ by over half.", "The gradients are those of the magnetic state, whose order, uneven filling of the orbitals or slight distortion can give a site a gradient or an asymmetry that the structure's symmetry forbids.", "The remaining notes are on the crystal's structure and ground state.", "The gap in r²SCAN+rVV10 is typically 20 to 30% too narrow, by our tests.", "r²SCAN+rVV10 can choose the wrong magnetic order, or give one to a crystal that really has none."], "caution": "The crystal's structure or ground state is in some doubt; see the notes after the results.", "values": {"sites": {"Gd1": {"isomer_shift_mm_per_s": 0.52, "quadrupole_coupling_mm_per_s": 7.03, "Vzz_1e21_V_per_m2": 16.0, "asymmetry": 0.2, "Vzz_axis": "along c"}, "Gd2": {"isomer_shift_mm_per_s": 0.54, "quadrupole_coupling_mm_per_s": 7.51, "Vzz_1e21_V_per_m2": 17.1, "asymmetry": 0.02, "Vzz_axis": "along c"}}, "mean_isomer_shift_mm_per_s": 0.53}, "structure": {"cell": {"a": 3.943, "b": 7.895, "c": 15.816}, "sites": [["La", "2a", 0, 0, 0], ["Gd", "2a", 0, 0, 0.4882], ["Gd", "4e", 0.5, 0.2488, 0.846], ["O", "2b", 0.5, 0, 0.416], ["O", "2b", 0.5, 0, 0.919], ["O", "4d", 0, 0.2468, 0.4174], ["Br", "2a", 0, 0, 0.2432], ["Br", "2a", 0, 0, 0.7488], ["Br", "4e", 0.5, 0.2356, 0.5927]], "relaxed_in": "r²SCAN+rVV10", "starting_structure": "a calculated one from the Materials Project"}, "ground_state": {"method": "r²SCAN+rVV10", "program": "dft", "energy_above_hull_meV_per_atom": 8, "magnetic_order": "antiferromagnetic", "kind_of_order_is_decided_in_this_method": false}, "notes_on_the_results": {"notes": ["No hyperfine field is given, since in our tests at Eu and Gd its contact part was 3 to 8 times the whole measured field.", "The remaining notes are on the crystal's structure and ground state.", "The magnetic order is undecided, since the lowest states are too close to rank with confidence.", "The gap depends on the order: in r²SCAN+rVV10 and on the same k-points, another state, with a net moment of 7.0 μB per formula unit, has a gap that is 0.07 eV narrower."]}, "run_times": {"this_property": ["r²SCAN+rVV10 single point with electric field gradients (24 atoms, 120 k-points, spin-polarised): 98 s on 16 vCPUs (AMD EPYC)."]}}